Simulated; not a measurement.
{"formula": "Ba3Nb2VO9", "space_group": "P-3m1", "property": "refractive index and optical absorption", "method": {"name": "r²SCAN+U by independent particles, moved to HSE06's gap, without excitons, local fields, phonons or spin–orbit coupling", "program": "dft", "known_error": "We have no test on magnets, and in our tests on 54 other crystals with direct gaps over 1.2 eV, it missed the refractive index measured below the gap by 3% on average."}, "notes": ["In a magnet one shift for all transitions is crude, and those within an ion's own shell, which colour many such crystals, are missing. Its magnetic order, with its orbitals, has less symmetry than the given structure, and so adds to any difference between polarisations. Domains, or warmth, would average that part out.", "HSE06 can hold up moments and open a false gap in a compound that is really a metal, as many with one d electron or a mixed valence are.", "The onsets share the error of HSE06's gap. In our tests on seven magnetic oxides of Ti or V, HSE06's gap was 0.9 to 2.2 eV wider than the measured one.", "The remaining notes are on the crystal's structure and ground state.", "In our tests on oxides, the gap in r²SCAN with a U missed measured ones by 0.5 eV on average, and was about as often too wide as too narrow.", "r²SCAN+U can choose the wrong magnetic order, or give one to a crystal that really has none."], "caution": "Some of these results are doubtful; see the notes after them.", "values": {"refractive_index_at_long_wavelengths": 2.58, "electronic_permittivity": 6.66, "refractive_index_at_589_nm": 4.44, "refractive_index_at_589_nm_by_polarisation": {"across c": 4.67, "along c": 3.96}, "birefringence_at_long_wavelengths": 0.092, "birefringence_at_589_nm": 1.754, "abbe_number": null, "onset_of_direct_absorption_at_1_per_μm_eV": 1.81, "onset_above_band_gap_eV": 0.4, "onset_of_direct_absorption_at_10_per_μm_eV": 1.91, "direct_absorption_at_589_nm_per_μm": 56, "efficiency_of_an_ideal_solar_cell_0.5_μm_thick_by_direct_absorption_percent": 20.1}, "structure": {"cell": {"a": 5.777, "c": 7.09}, "sites": [["Ba", "1a", 0, 0, 0], ["Ba", "2d", "1/3", "2/3", 0.3345], ["Nb", "2d", "1/3", "2/3", 0.8228], ["V", "1b", 0, 0, 0.5], ["O", "3e", 0.5, 0, 0], ["O", "6i", 0.171, 0.829, 0.6732]], "relaxed_in": "r²SCAN+U (U = 1 eV on V)", "starting_structure": "a calculated one from the Alexandria database"}, "ground_state": {"method": "r²SCAN+U", "program": "dft", "energy_above_hull_meV_per_atom": 0, "magnetic_order": "antiferromagnetic"}, "notes_on_the_results": {"notes": ["Every transition is moved up by 0.56 eV, which makes the least direct gap 1.61 eV, as in HSE06. The band gap in HSE06 is 1.41 eV, and without phonons nothing is absorbed between the two.", "The transition across r²SCAN+U's least direct gap is forbidden or nearly so: its Kane energy 2|p|²/m is under 0.01 eV. No transition at that point up to 3.0 eV higher has a mean Kane energy of 1 eV.", "Some polarisation reaches 1 per μm at 1.79 eV, and at 1.92 eV all of them do, a spread of 0.14 eV. By axis, it is first reached at 1.82 eV across c and 1.79 eV along c.", "Up to 9 eV, the mean ε₂, smoothed, has peaks of 14 at 2.1 eV and 5.8 at 6.0 eV.", "Light of 589 nm lies above the direct gap, so the index there is the real part of a complex one, which we haven't tested and which can change fast with the wavelength. The mean index doesn't rise from 656 nm to 486, where it is 4.01 and 1.13, so it has no Abbe number.", "Sunlight (AM1.5G) offers 32.6 mA/cm² above the band gap of 1.41 eV, of which a film 500 nm thick on a mirror, with no reflection at its front, absorbs 19.9 by direct transitions. With only the radiative loss of a perfect absorber with that gap, a film's efficiency would be 20.1%.", "The order of its spins splits polarisations that the given structure makes alike, so the spread of the onsets is unsure, and the birefringence may owe something to that order.", "The remaining notes are on the crystal's structure and ground state.", "A non-collinear magnetic order, of which none was calculated, is likely to be lower."]}, "run_times": {"this_property": ["HSE06 single point with band energies (30 atoms, 18 k-points, bands at 11 k-points, spin-polarised): 2.2 min on 16 vCPUs (AMD EPYC).", "r²SCAN+U single point with independent-particle optics, 2 runs (30 atoms, 96 k-points, spin-polarised): 88 s (1 k-point for the optics, 99 empty bands) and 44 min (149 empty bands) on 16 vCPUs (AMD EPYC).", "Together these used 13 vCPU-hours."]}}